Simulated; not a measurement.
{"formula": "AgSeS", "space_group": "R3m", "property": "electric field gradients and quadrupole couplings", "method": {"name": "r²SCAN", "program": "dft", "known_error": "In our tests on 74 crystals, 83 quadrupole couplings of various elements lay typically 10% from the measured ones, and within 25% four times in five, though small ones can be far off."}, "notes": ["The gradients are for atoms at rest. Vzz is the tensor's principal value of largest size. A coupling is the size of eQVzz/h, for the isotope's tabulated quadrupole moment Q (Stone, IAEA, INDC(NDS)-0833, 2021)."], "caution": "Some of these results are doubtful; see the notes after them.", "values": {"sites": {"Ag": {"Vzz_1e21_V_per_m2": null}, "Se": {"Vzz_1e21_V_per_m2": 40.4, "asymmetry": 0.0}, "S": {"Vzz_1e21_V_per_m2": 16.4, "asymmetry": 0.0, "Vzz_axis": "along c (towards a neighbouring Se)", "isotope": "33S", "quadrupole_coupling_size_MHz": 27.6, "highest_NQR_line_MHz": 13.8}}}, "structure": {"cell": {"a": 4.066, "c": 14.407}, "sites": [["Ag", "3a", 0, 0, 0], ["Se", "3a", 0, 0, 0.4329], ["S", "3a", 0, 0, 0.5831]], "relaxed_in": "r²SCAN", "starting_structure": "a calculated one from the Alexandria database"}, "ground_state": {"method": "r²SCAN", "program": "dft", "energy_above_hull_meV_per_atom": 44, "magnetic_order": "none"}, "notes_on_the_results": {"notes": ["In 10²¹ V/m², Vzz comes out as −0.01 (asymmetry 0.00) at Ag. That isn't given as a value, since it changes much with the k-points.", "By Löwdin's projections, S's p orbital along the axis of Vzz holds 1.15 electrons, and the two across it 1.67 each on average. These counts move charge from anions to cations, so they compare only between sites with like neighbours, and to about 0.03 electron. In our tests such counts followed large changes of a gradient, but not always those of about 10%.", "At Se, a coarser mesh of k-points may change the gradient by up to a quarter, or by 0.04 × 10²¹ V/m² where it is small.", "The remaining notes are on the crystal's structure and ground state.", "Another structure of this formula, one from Alexandria in space group P2/m, lies 29 meV per atom below the crystal."]}, "run_times": {"this_property": ["r²SCAN single point with electric field gradients (3 atoms, 15,680 k-points): 9 s on 16 vCPUs (AMD EPYC).", "r²SCAN single point with electric field gradients (3 atoms, 5,600 k-points): 52 s on 4 vCPUs (Intel Xeon).", "r²SCAN single point (3 atoms, 3,584 k-points): 48 s on 4 vCPUs (Intel Xeon).", "Together these used 9.1 vCPU-minutes."]}}